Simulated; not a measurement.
{"formula": "Fe4ZnAl", "space_group": "Cmcm", "property": "Bader charges", "method": {"name": "r²SCAN, with Bader's analysis of the density", "program": "our DFT code", "known_error": "In our tests on over 100 crystals, our DFT code's and VASP's mean charges of an element differed by 0.01 e in the median, and by about 0.3 e at most, in perchlorates, where our DFT code's match a calculation with all the electrons."}, "notes": ["Sites are numbered by element in the order of the structure's list, and are given only where an element's atoms differ by 0.05 e or more.", "A Bader charge is not an oxidation state: in a salt it's usually smaller, and in an alloy it also counts how the atoms share the space.", "Our own script averages the atoms' charges, and gives any maximum of the density on a bond between two like atoms of a non-metal or metalloid to those atoms.", "Electrons between the atoms, as in an electride, count as an atom's unless the density has a maximum there.", "The remaining notes are on the crystal's structure and ground state.", "r²SCAN puts the magnetic metals Cr, Fe and Co too low in energy beside many of their compounds, so one that has been made can seem unstable, most of all where that element is among its competing phases.", "r²SCAN can give a metal moments that are too large, or that the real one lacks, and can choose the wrong order."], "values": {"mean_charges_e": {"Fe": -0.26, "Zn": -0.31, "Al": 1.33}, "charges_of_unlike_sites_e": {"Fe1": -0.05, "Fe2": 0.03, "Fe3": -0.5}, "mean_basin_volumes_Å3": {"Fe": 13.1, "Zn": 13.5, "Al": 8.1}}, "structure": {"cell": {"a": 4.109, "b": 12.249, "c": 5.879}, "sites": [["Fe", "4c", 0, 0.174, 0.25], ["Fe", "4c", 0, 0.5014, 0.25], ["Fe", "8f", 0, 0.3397, -0.0001], ["Zn", "4a", 0, 0, 0], ["Al", "4c", 0, 0.825, 0.25]], "relaxed_in": "r²SCAN", "starting_structure": "a calculated one from the Alexandria database"}, "ground_state": {"method": "r²SCAN", "program": "our DFT code", "energy_above_hull_meV_per_atom": 36, "magnetic_order": "ferromagnetic"}, "run_times": {"this_property": ["Our DFT code, r²SCAN single point with Bader charges (12 atoms, 576 k-points, spin-polarised): 58 s on 16 vCPUs (AMD EPYC)."]}}